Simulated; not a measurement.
{"formula": "Ni2Zn2Al", "space_group": "Imma", "property": "relaxed structure and formation energy", "method": {"name": "r²SCAN", "program": "dft", "known_error": "On alloys and other crystals with few anions or none in our tests, it missed measured formation enthalpies by 0.05 eV per atom and volumes by 1.5% on average. Its competing phases and elements may have used any of our builds. Put on one zero, their energies agreed within 0.13 meV per atom in nine of ten, but about one magnetic run in fifty ended in another state."}, "notes": ["A learned potential took the relaxation's first steps, and DFT finished it. No distortion of lower symmetry was looked for, except any that an order of spins or orbitals brings, so the crystal may be unstable against one.", "The hull is built from a list of measured and predicted phases of these elements, in the same method. Most of those were relaxed by a learned potential and then loosely by DFT, which in a few left the potential's cell as it was.", "In our tests the cohesive energies of 22 transition metals missed by 0.4 eV per atom on average, and a compound carries its elements' errors in proportion.", "The states at the Fermi level are averaged over about 0.1 eV.", "A label such as Zn1 counts that element's sites, in the structure's order.", "The formation energy is relative to ferromagnetic fcc Ni, hcp Zn and fcc Al.", "Our list of phases has no other structure of this formula, so none was compared."], "structure": {"cell": {"a": 4.087, "b": 5.296, "c": 12.253}, "sites": [["Ni", "8h", 0, 0.0016, 0.1694], ["Zn", "4e", 0, 0.25, 0.347], ["Zn", "4e", 0, 0.25, 0.9988], ["Al", "4e", 0, 0.25, 0.6641]], "relaxed_in": "r²SCAN", "before_relaxation": {"source": "a calculated one from the Alexandria database", "space_group": "Imma", "cell": {"a": 4.131, "b": 5.361, "c": 12.393}, "sites": [["Ni", "8h", 0, 0.0009, 0.1706], ["Zn", "4e", 0, 0.25, 0.3491], ["Zn", "4e", 0, 0.25, 0.9989], ["Al", "4e", 0, 0.25, 0.6627]]}}, "values": {"formation_energy_eV_per_atom": -0.342, "energy_above_hull_meV_per_atom": 62, "cohesive_energy_eV_per_atom": 3.51, "band_gap_eV": 0.0, "states_at_fermi_level_per_eV_per_atom": 0.38, "unenhanced_sommerfeld_coefficient_mJ_per_K2_per_mol_of_atoms": 0.9, "density_g_per_cm3": 6.89, "volume_Å3_per_atom": 13.26, "magnetic_order": "none", "dimensions_of_bonding": 3, "is_polar": false, "nearest_neighbours_Å": {"Ni–Al": 2.44, "Ni–Zn": 2.44}, "neighbours": {"Ni": "3 Al at 2.44 Å, 5 Zn at 2.44 to 2.54 Å and 4 Ni (1 at 2.63, 1 at 2.66 and 2 at 2.84 Å) [distorted anticuboctahedron]", "Zn1": "6 Ni (4 at 2.44 and 2 at 2.54 Å), 2 Al at 2.65 Å and 2 Zn at 2.78 Å", "Zn2": "4 Ni (2 at 2.45 and 2 at 2.47 Å), 4 Zn (2 at 2.65 and 2 at 2.78 Å) and 2 Al at 2.86 Å", "Al": "6 Ni at 2.44 Å and 4 Zn (2 at 2.65 and 2 at 2.86 Å)"}, "shortest_distances_of_other_pairs_Å": {"Al–Al": 2.93}, "lowest_mixture_of_other_formulas": [{"formula": "Ni3ZnAl2", "space_group": "P4/mmm", "share_of_atoms": 0.519, "formation_energy_eV_per_atom": -0.537, "structure_is_from": "Alexandria"}, {"formula": "Ni16Zn53", "space_group": "Cmce", "share_of_atoms": 0.373, "formation_energy_eV_per_atom": -0.201, "structure_is_from": "the Materials Project"}, {"formula": "Ni2ZnAl", "space_group": "P4/mmm", "share_of_atoms": 0.108, "formation_energy_eV_per_atom": -0.467, "structure_is_from": "Alexandria"}], "energy_above_that_mixture_meV_per_atom": 62}, "notes_on_the_results": {"notes": ["No lower state came from starting with parallel or opposed spins."]}, "run_times": {"relaxation_and_ground_state": ["The learned potential PET-OMat, first guess at the structure, which DFT may not use (10 atoms): 13 s on 4 vCPUs (AMD EPYC).", "r²SCAN single point, 9 runs (10 atoms): from 8 s (288 k-points, light settings) to 20 s (240 k-points, spin-polarised, light settings) on 4 vCPUs (AMD EPYC), summing to 2.1 min.", "r²SCAN single point, 3 runs (spin-polarised, light settings): from 8 s (10 atoms, 240 k-points) to 13 s (20 atoms, 144 k-points) on 16 vCPUs (AMD EPYC), summing to 31 s.", "r²SCAN relaxation (10 atoms, 320 k-points, 6 steps): 12 s on 16 vCPUs (AMD EPYC).", "r²SCAN single point with band energies (10 atoms, 320 k-points, bands at 249 k-points): 10 s on 16 vCPUs (AMD EPYC).", "Together these used 23 vCPU-minutes."]}}